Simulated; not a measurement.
{"formula": "BaC2", "space_group": "C2/c", "property": "quasiparticle band gap", "method": {"name": "G₀W₀ from r²SCAN, without phonons or spin–orbit coupling, but for the values that name the coupling", "program": "dft", "known_error": "In our tests on 44 semiconductors without heavy atoms, none an oxide, G₀W₀ from r²SCAN missed the measured band gap by 0.15 eV on average, and was more often too wide."}, "notes": ["For the gap with spin–orbit coupling, each band edge is moved as the coupling moves it in r²SCAN.", "Excitons absorb light below this gap: by some tens of meV in a covalent semiconductor, by up to several tenths of an eV in an oxide, and by 1 to 4 eV where molecular ions or separate groups, such as NO₂⁻ or VO₄³⁻, hold them.", "The DFT code gives the quasiparticle levels, and our own scripts extrapolate them in plane waves and k-points and interpolate them onto a denser mesh of k-points.", "Coordinates of k are in the reciprocal axes of the conventional cell."], "values": {"band_gap_eV": 4.28, "gap_type": "indirect", "valence_top_at": "zone-boundary point k = (0.5, 0.5, −0.5)", "conduction_bottom_at": "zone-boundary point k = (1, 0, 0)", "least_direct_gap_eV": 4.39, "least_direct_gap_at": "zone-boundary point k = (1, 0, 0)", "numerical_error_eV": 0.07, "quasiparticle_weight_at_valence_top": 0.77, "quasiparticle_weight_at_conduction_bottom": 0.83, "gap_between_the_same_states_in_r²SCAN_eV": 2.33, "gap_between_the_same_states_with_bare_exchange_eV": 10.1, "band_gap_with_spin_orbit_eV": 4.28, "least_direct_gap_with_spin_orbit_eV": 4.39}, "structure": {"cell": {"a": 7.572, "b": 4.78, "c": 8.185, "beta": 108.81}, "sites": [["Ba", "4e", 0, 0.1864, 0.25], ["C", "8f", 0.2323, 0.3495, 0.9472]], "relaxed_in": "r²SCAN", "starting_structure": "a calculated one from the Materials Project"}, "ground_state": {"method": "r²SCAN", "program": "dft", "energy_above_hull_meV_per_atom": 44, "band_gap_eV": 2.33, "magnetic_order": "none"}, "notes_on_the_results": {"notes": ["On 48 k-points, with the screening and the empty bands cut off at 100 eV, G₀W₀'s gap is an unconverged 3.90 eV. Extrapolating the mesh, from 24 and 48 points, changes that by +0.01 eV. Extrapolating the basis, by runs with harder PAW files and cutoffs of up to 260 eV on a coarser mesh, and by a remainder that is fitted to higher cutoffs in small cells, changes it by +0.37 eV. An edge lies between the mesh's points, where the correction is interpolated. The numerical error is about ±0.07 eV, mostly from the basis.", "Spin–orbit coupling changes r²SCAN's gap by under 0.02 eV."]}, "run_times": {"this_property": ["G₀W₀@r²SCAN quasiparticle energies with their ground state, 6 runs (6 atoms): from 8 s (4 k-points, 336 bands, 100 eV screening cutoff) to 30 s (48 k-points, 336 bands, 100 eV screening cutoff) on 4 vCPUs (AMD EPYC), summing to 1.8 min.", "r²SCAN single point with band energies (6 atoms, 75 k-points, bands at 20 k-points): 7 s on 4 vCPUs (AMD EPYC).", "r²SCAN+SOC single point with band energies (6 atoms, 75 k-points, with a search for the band edges over many further k-points): 10 s on 16 vCPUs (AMD EPYC).", "Together these used 10 vCPU-minutes."]}}